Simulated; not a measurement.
{"reaction": "SiF3(NHEt) → SiHF3 + HN=CHMe", "what": "β-Hydride elimination from NHEt in (ethylamino)trifluorosilane, in the gas", "ligands": {"NHEt": "ethylamido"}, "about": "Each species is calculated as one uncharged molecule in vacuum, in its lowest form found, whatever its form in a real solid, liquid or vapour. Molecules are chosen to fill series, and some have never been made.", "series": ["β-Hydride elimination from X in SiF3X, in the gas", "β-Hydride elimination from NHEt in Si(NHEt)Z3, in the gas"], "method": {"program": "The DFT code, in Gaussian basis sets, with all electrons and scalar relativity (X2C).", "structures": "Shapes, conformers and spins were searched with the learned potential OrbMol-v2. The lowest few of each spin were then relaxed in PBE0-D3(BJ), which also gave the harmonic vibrations. That used x2c-TZVPPall on C and H, and the energies' basis on other atoms.", "energies": "Single points on those structures, each with a search for lower electronic states, in x2c-TZVPPall (quadruple zeta from K on) with added diffuse functions, and with no counterpoise correction. Open shells are unrestricted, and so is a singlet where that lowers it. Each species has the spin that is lowest in ωB97M-V, which is the main method. ωB97M(2) is a double hybrid.", "CCSD(T)": "On restricted Hartree–Fock orbitals, in x2c-TZVPPall, plus MP2's change on going to x2c-QZVPPall with added diffuse functions. Hf to Hg instead have cc-pwCVTZ-PP and cc-pwCVQZ-PP, with core potentials. The valence is correlated, with any shells just under it, and the rest is frozen. It isn't extrapolated to a complete basis.", "thermal_terms": "An ideal gas at 1 bar, of rigid rotors with PBE0-D3(BJ)'s unscaled harmonic vibrations. The entropy of modes under about 100 cm⁻¹ is damped by Grimme's formula. Only one conformer counts, so entropies and free energies of floppy molecules are rough. All the methods share these terms, and the spin–orbit shift.", "charges_and_bond_orders": "Intrinsic charges and spin populations come from the DFT code's own form of intrinsic atomic orbitals, and bond orders are Wiberg–Mayer indices in similar orbitals.", "spin_orbit_coupling": "Only degenerate radicals' first-order lowering is counted, from their PBE0 orbitals, or for a free atom from the DFT code's built-in PBE atom."}, "check_against_measurements": "This kind of step is unchecked, as the check had no such case. On 16 measured enthalpies of reductive elimination (of H2, CH4, SiH4 or a halogen, mostly from groups 13 and 14), ωB97M-V is off by a mean of 11 kJ/mol (3.7%), and passes the marks that were set beforehand.", "check_of_the_search": "Of 139 random reactions that were searched again, with 2.5 times the effort and other random starts, 0 of 263 species and 2 of 32 saddles came out over 4 kJ/mol lower. The largest fall in a barrier was 41 kJ/mol (13%). The reaction enthalpies moved by a mean of 0.1 kJ/mol (0.04%). That leaves out 1 whose repeat hadn't ended.", "products_less_reactants": {"enthalpy_at_298_K_kJ_per_mol": {"ωB97M-V": 165.7, "PBE0-D3(BJ)": 173.7, "r²SCAN-D4": 168.0, "ωB97M(2)": 163.2, "CCSD(T)": 161.3}, "agreement": "The 5 values agree on its sign. They span 12 kJ/mol, or 7% of ωB97M-V's.", "its_parts_kJ_per_mol": {"ωB97M-V electronic energy": 181.3, "spin–orbit shift": 0.0, "PBE0-D3(BJ) zero-point energy": -16.6, "heating to 298 K": 0.9}, "PBE0-D3(BJ)_entropy_at_298_K_J_per_mol_K": 153, "ωB97M-V_Gibbs_energy_at_1_bar_kJ_per_mol": {"298 K": 120, "500 K": 88, "700 K": 55}, "D3(BJ)_dispersion's_part_of_PBE0's_value_kJ_per_mol": 8.9}, "barrier": {"path": "One step, in the reactant's spin, in which a hydrogen moves from the ligand's β carbon to the centre, through a four-membered ring. No other mechanism was searched, and one may be faster.", "search": "It's the lowest found in 16 tries with the learned potential OrbMol-v2, refined in PBE0-D3(BJ). Only the potential's own saddle, which lies close by, was followed downhill to both sides.", "check_against_measurements": "This reaction counts as unchecked, as the check had too few cases like it. A check on 9 measured activation energies (of β-hydride elimination from alkyls of B, Al and Ga, and of the decay of SiH4, Si2H6 and GeH4) missed its marks, as only 5 gave a saddle in PBE0. With ωB97M-V added for such saddles, 9 of the same cases give one, and ωB97M-V is off by a mean of 10 kJ/mol (6.3%), and most on Si2H6, whose saddle lies under its products. Its changes between like molecules are 83% off, and too few are clear for a verdict.", "from_the_separate_reactants_to_the_saddle_without_tunnelling": {"enthalpy_at_298_K_kJ_per_mol": {"ωB97M-V": 301.8, "PBE0-D3(BJ)": 295.3, "r²SCAN-D4": 286.0, "ωB97M(2)": 308.9, "CCSD(T)": 315.3}, "agreement": "The 5 values agree on its sign. They span 29 kJ/mol, or 10% of ωB97M-V's.", "its_parts_kJ_per_mol": {"ωB97M-V electronic energy": 317.1, "spin–orbit shift": 0.0, "PBE0-D3(BJ) zero-point energy": -13.8, "heating to 298 K": -1.5}, "PBE0-D3(BJ)_entropy_at_298_K_J_per_mol_K": -11, "ωB97M-V_Gibbs_energy_at_1_bar_kJ_per_mol": {"298 K": 305, "500 K": 307, "700 K": 309}, "D3(BJ)_dispersion's_part_of_PBE0's_value_kJ_per_mol": -1.0}, "saddle_in_PBE0-D3(BJ)": {"imaginary_wavenumber_cm⁻¹": 666, "breaking": [{"bond": "C–H", "length_Å": 1.874, "order": 0.21}, {"bond": "Si–N", "length_Å": 1.822, "order": 0.58}], "forming": [{"bond": "Si–H", "length_Å": 1.634, "order": 0.52}], "moving_hydrogen's_intrinsic_charge_e": -0.26, "centre's_intrinsic_charge_e": 1.82, "atoms_Å": "Si 0.000 0.000 0.000; F -1.567 0.061 -0.411; F -0.125 -1.388 0.799; F 0.565 0.128 -1.492; C 1.536 1.701 2.888; C 1.108 1.594 1.483; N -0.146 1.453 1.090; H 2.457 1.131 3.025; H 1.782 2.747 3.101; H 0.779 1.347 3.585; H 1.830 1.904 0.739; H 1.543 0.035 0.538; H -0.855 1.432 1.810"}}, "rates": {"method": "Transition-state theory for this one path, with no tunnelling or recrossing. It's capped where the step or its reverse would outrun the collisions of hard spheres 5 Å across. It's the forward rate alone, in the high-pressure limit, so a small molecule at a reactor's pressure can be far slower, and a surface far faster. The rates aren't checked against measurements, and an error of 10 kJ/mol changes one 8-fold at 300 °C. The methods share their entropies, whose error can be tenfold too, and isn't in the spread.", "200 °C": {"log10_of_the_rate_per_s": {"ωB97M-V": -20.9, "PBE0-D3(BJ)": -20.1, "r²SCAN-D4": -19.1, "ωB97M(2)": -21.6, "CCSD(T)": -22.4}, "spread_across_methods_in_powers_of_ten": 3.2, "in_ωB97M-V": {"set_by": "the saddle", "ΔH_kJ_per_mol": 301, "log10_of_the_prefactor_of_exp(−ΔH/RT)_per_s": 12.4}}, "300 °C": {"log10_of_the_rate_per_s": {"ωB97M-V": -15.0, "PBE0-D3(BJ)": -14.4, "r²SCAN-D4": -13.5, "ωB97M(2)": -15.6, "CCSD(T)": -16.2}, "spread_across_methods_in_powers_of_ten": 2.7, "in_ωB97M-V": {"set_by": "the saddle", "ΔH_kJ_per_mol": 301, "log10_of_the_prefactor_of_exp(−ΔH/RT)_per_s": 12.5}}, "400 °C": {"log10_of_the_rate_per_s": {"ωB97M-V": -10.8, "PBE0-D3(BJ)": -10.3, "r²SCAN-D4": -9.6, "ωB97M(2)": -11.3, "CCSD(T)": -11.8}, "spread_across_methods_in_powers_of_ten": 2.3, "in_ωB97M-V": {"set_by": "the saddle", "ΔH_kJ_per_mol": 301, "log10_of_the_prefactor_of_exp(−ΔH/RT)_per_s": 12.6}}}, "species": [{"species": "SiF3(NHEt)", "name": "(ethylamino)trifluorosilane", "formula": "C2H6F3NSi", "spin": "singlet", "starts_relaxed": {"by the learned potential": 24, "by DFT, until clearly higher": 3}, "in_PBE0-D3(BJ)": {"bonds_to_the_centre": [{"ligand": "F", "count": 3, "distances_Å": {"Si–F": 1.575}, "bond_order": 0.68, "relaxed_force_constant_N_per_m": 582, "ligand's_intrinsic_charge_e": -0.55}, {"ligand": "NHEt", "count": 1, "distances_Å": {"Si–N": 1.669}, "bond_order": 0.91, "relaxed_force_constant_N_per_m": 524, "ligand's_intrinsic_charge_e": -0.33}], "angles_degrees": {"F–Si–F": [104, 107, 110], "F–Si–N": [109, 112, 115]}, "centre's_charge_e": {"intrinsic": 1.99, "Bader": 3.29}, "dipole_moment_D": 3.07, "highest_filled_level_eV": -7.79, "orbital_gap_eV": 7.4, "zero_point_energy_kJ_per_mol": 243.8, "entropy_at_298_K_J_per_mol_K": 388, "strongest_harmonic_infrared_bands_[cm⁻¹,km/mol]": [[955, 192], [978, 142], [998, 141], [1174, 138], [1445, 99]], "atoms_Å": "Si 0.000 0.000 0.000; F -1.511 0.184 -0.404; F 0.092 -1.297 0.898; F 0.850 -0.352 -1.281; C 2.087 1.537 2.665; C 1.903 1.657 1.165; N 0.539 1.401 0.729; H 3.122 1.745 2.946; H 1.447 2.247 3.194; H 1.831 0.533 3.008; H 2.208 2.652 0.826; H 2.561 0.952 0.651; H -0.142 2.063 1.062"}}, {"species": "SiHF3", "name": "trifluorosilane", "formula": "HF3Si", "spin": "singlet", "starts_relaxed": {"by the learned potential": 16, "by DFT, until clearly higher": 3}, "in_PBE0-D3(BJ)": {"bonds_to_the_centre": [{"ligand": "H", "count": 1, "distances_Å": {"Si–H": 1.46}, "bond_order": 0.88, "relaxed_force_constant_N_per_m": 318, "ligand's_intrinsic_charge_e": -0.18}, {"ligand": "F", "count": 3, "distances_Å": {"Si–F": 1.573}, "bond_order": 0.69, "relaxed_force_constant_N_per_m": 591, "ligand's_intrinsic_charge_e": -0.55}], "angles_degrees": {"F–Si–F": [108], "F–Si–H": [111]}, "centre's_charge_e": {"intrinsic": 1.83, "Bader": 3.2}, "dipole_moment_D": 1.34, "highest_filled_level_eV": -11.26, "orbital_gap_eV": 11.25, "zero_point_energy_kJ_per_mol": 47.0, "entropy_at_298_K_J_per_mol_K": 278, "strongest_harmonic_infrared_bands_[cm⁻¹,km/mol]": [[414, 66], [828, 40], [849, 79], [992, 492], [2356, 57]], "atoms_Å": "Si 0.000 0.000 0.000; H 1.068 -0.788 -0.609; F 0.428 1.508 0.130; F -0.339 -0.542 1.437; F -1.306 -0.068 -0.873"}}, {"species": "HN=CHMe", "name": "ethanimine", "formula": "C2H5N", "smiles": "CC=N", "spin": "singlet"}], "run_times": ["search over shapes, conformers and spins, with the learned potential OrbMol-v2, 3 runs (5 to 13 atoms): 10 to 29 s each on 4 vCPUs (AMD EPYC).", "PBE0-D3(BJ) relaxations and vibrations, in the DFT code, 3 runs (5 to 13 atoms): 36 to 139 s each on 4 vCPUs (AMD EPYC).", "single points in four functionals, with PBE0's charges and bond orders, in the DFT code, 4 runs (5 to 13 atoms): 15 to 115 s each on 4 vCPUs (AMD EPYC).", "CCSD(T) in a triple-zeta basis, and MP2 in a quadruple-zeta one, in the DFT code, 2 runs (13 atoms): 77 to 88 s each on 16 vCPUs (AMD EPYC).", "CCSD(T) in a triple-zeta basis, and MP2 in a quadruple-zeta one, in the DFT code (5 atoms): 9 s on 4 vCPUs (AMD EPYC).", "CCSD(T) in a triple-zeta basis, and MP2 in a quadruple-zeta one, in the DFT code (8 atoms): 14 s on 8 vCPUs (AMD EPYC).", "search for the saddle point, with the learned potential OrbMol-v2 (13 atoms): 185 s on 4 vCPUs (AMD EPYC).", "PBE0-D3(BJ) saddle search and vibrations, in the DFT code (13 atoms): 97 s on 4 vCPUs (AMD EPYC)."]}